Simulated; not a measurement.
{"material": "amorphous SiO₂/largely crystalline HfO₂ with an oxide layer of 75% Lu and 25% Sn", "family": "dipole layers between amorphous silica and largely crystalline hafnia", "design": {"dopant": "Sn", "codopant": "Lu", "share": 75}, "added_cations_1e14_per_cm2": {"Lu": 5.44, "Sn": 1.81}, "method": "Learned potentials made this structure. NEP89 quenched the two films, and PET-MAD relaxed them, and then, with every mass set to 25 u, melted the middle of the stack at 5000 K, held it at 3200 K for 4.5 ps, cooled it to 1400 K in 9 ps and then to 100 K, and relaxed it. r²SCAN at 500 eV (PAW, Γ point, dipole correction) then relaxed it for up to 12 steps, towards 0.12 eV/Å. Atoms tagged 0 stayed where the potentials put them, and those tagged 2 moved as one body. The undoped stacks' and crystalline oxides' values were calculated beforehand in the DFT code, with the same PAW files. A threshold shift is the vacuum step of a blank, which is the same stack with a layer of HfO₂, less this stack's.", "check_against_measurements": "This method missed its check: for six elements, differences between mean shifts were 0.32 V off, where 0.25 was allowed and predicting no change gives 0.44. That supports a large change's direction, and not its size. The other quantities are unchecked. No measured shift was compared for Lu. No measured shift was compared for Sn.", "limits": "There is no silicon channel, gate metal or fixed charge, and the layer was put at the interface by hand. The potentials have no explicit long-range electrostatics. PET-MAD's energies favour large dipoles more than r²SCAN's do, so it probably exaggerates differences between layers. The slab's free faces can set its gap. The melt's height is fixed by an assumed volume for each oxide, which the added thickness mostly repeats.", "note": "This is one small glass. Its step scatters from glass to glass by 0.6 to 1.2 V, depending on the layer, so only the mean of many is a prediction. A state's shares are as the DFT code divides it among the atoms, and another division would give other shares.", "zero_of_the_shifts": "The blank only adds HfO₂ to HfO₂, which should shift nothing, yet its vacuum step lies 0.26 ± 0.05 V from that of the stack with no layer, for an unknown cause. So the zero of these shifts is unsure by about that much, and those from the blank were mostly more negative than the measured ones.", "threshold_shift_of_all_cells_V": {"mean": -0.332, "standard_error": 0.072, "cells": 120, "mean_from_the_stack_with_no_layer": -0.061}, "r2SCAN": {"vacuum_step_hafnia_less_silica_eV": -1.86, "slab_gap_eV": 2.268, "highest_filled_state_shares": {"Si": 0.03, "O": 0.89, "Hf": 0.0, "Lu": 0.08, "Sn": 0.0}, "lowest_empty_state_shares": {"Si": 0.03, "O": 0.56, "Hf": 0.04, "Lu": 0.02, "Sn": 0.34}, "threshold_shift_V": 0.082, "largest_force_left_eV_per_angstrom": 1.371, "dopants": {"Lu": {"effective_coordination_number": 4.94, "oxygen_bond_angstrom": 2.182, "share_of_its_oxygens_on_Si": 0.58, "share_of_its_oxygens_on_Hf": 0.5}, "Sn": {"effective_coordination_number": 4.38, "oxygen_bond_angstrom": 2.003, "share_of_its_oxygens_on_Si": 0.6, "share_of_its_oxygens_on_Hf": 0.5}}, "Si_O_Si_bridges": 37, "oxygens_on_one_Si": 22, "O_O_bonds": 0}, "structure_from_the_learned_potentials": {"cell_angstrom": [10.5, 10.5, 29.0], "elements": "Si O O Si O O O O O O O O O O Si O O O O Si O Si O Si O O O Si O O Si O Si Si O O O O O Si O O Si Si Si Si Si O O O O O O Si Si O O O Si Si Si Si O O O O O O Si Si O O O O O Hf O O Hf Hf O O O Hf Hf O Hf O Hf O O Hf O O O O O O O O O O Hf Hf O Hf O Hf Hf Hf O O Hf O O O O O O O O Hf O O O O O O Hf O O Hf O Hf Hf O Hf O Hf Hf Hf O O O O O O Lu Sn O Lu Lu O O O Lu O Sn O Lu O O O O Lu", "tags": "011000001100101101111111010100100110011011101011111001101100001100000110122221121212221222111222221221211121111121112211121121211222111122212122111111111111111111111", "positions_angstrom": [[5.218, 5.362, 7.953], [2.15, 5.812, 10.841], [8.464, 3.811, 9.3], [4.324, 3.213, 6.064], [1.137, 1.319, 5.88], [6.629, 0.207, 6.082], [0.399, 10.289, 8.034], [4.559, 6.758, 7.394], [3.667, 1.326, 12.717], [2.054, 4.276, 13.042], [2.836, 3.386, 5.422], [2.194, 7.564, 6.61], [0.95, 8.142, 9.795], [7.838, 1.337, 8.2], [1.506, 2.21, 9.212], [7.978, 6.53, 9.187], [4.456, 1.588, 6.193], [8.959, 9.039, 9.603], [4.803, 6.613, 12.01], [5.802, 0.431, 16.342], [5.32, 5.435, 9.55], [3.824, 10.304, 9.182], [6.738, 10.419, 12.297], [7.674, 1.186, 12.234], [0.028, 6.51, 5.462], [7.863, 7.644, 11.597], [10.154, 7.907, 7.615], [0.829, 6.75, 10.676], [5.563, 3.87, 5.188], [4.366, 4.037, 7.487], [2.495, 4.326, 11.46], [4.326, 9.26, 6.242], [7.028, 4.199, 5.89], [9.023, 5.31, 9.029], [0.374, 7.257, 12.137], [3.38, 8.829, 8.606], [7.637, 2.713, 6.098], [4.061, 10.061, 10.782], [9.128, 1.04, 12.856], [1.472, 2.885, 6.159], [4.112, 4.154, 11.472], [6.298, 8.503, 9.852], [3.176, 10.4, 12.19], [0.607, 7.782, 6.292], [2.102, 4.364, 14.696], [0.201, 0.11, 6.413], [7.763, 7.94, 9.974], [6.833, 2.323, 13.135], [1.869, 3.188, 10.468], [7.108, 10.278, 15.706], [1.592, 10.271, 12.183], [1.792, 2.91, 7.75], [9.182, 0.542, 6.101], [5.28, 5.283, 11.181], [8.69, 2.191, 9.38], [9.522, 5.233, 7.511], [7.943, 1.74, 10.716], [2.603, 0.946, 9.186], [10.381, 8.952, 8.847], [7.81, 1.194, 6.598], [5.103, 0.162, 6.634], [3.623, 8.076, 7.181], [10.248, 5.725, 10.007], [10.353, 1.972, 9.335], [5.194, 0.178, 8.242], [0.514, 9.245, 5.578], [6.644, 5.122, 7.185], [0.252, 3.848, 5.686], [9.777, 5.136, 5.924], [10.254, 0.562, 16.985], [2.934, 5.697, 15.201], [8.309, 4.967, 5.202], [8.056, 6.242, 14.708], [5.412, 8.47, 21.987], [5.414, 5.752, 21.803], [1.916, 7.006, 23.384], [1.915, 5.752, 21.803], [8.145, 3.726, 15.559], [8.809, 5.642, 19.698], [5.41, 1.75, 23.376], [3.783, 10.187, 20.074], [3.661, 0.458, 23.741], [9.758, 7.301, 19.447], [7.162, 9.588, 22.273], [0.163, 4.343, 22.29], [1.91, 3.226, 21.994], [6.093, 8.292, 18.792], [7.159, 2.898, 23.81], [8.909, 1.751, 23.379], [8.912, 3.229, 21.998], [0.496, 1.91, 19.914], [9.39, 5.274, 15.965], [1.154, 10.498, 17.727], [7.161, 8.152, 23.807], [1.906, 0.502, 21.79], [8.916, 5.757, 21.809], [8.909, 0.504, 21.79], [1.914, 8.473, 21.986], [7.562, 1.612, 19.396], [0.16, 2.897, 23.812], [5.411, 0.5, 21.789], [6.973, 6.705, 19.592], [3.662, 4.34, 22.283], [1.79, 3.73, 19.531], [9.221, 8.536, 13.976], [5.425, 5.179, 19.534], [3.664, 8.154, 23.805], [1.955, 0.416, 19.585], [5.643, 0.926, 19.691], [7.658, 8.341, 15.345], [4.132, 7.779, 15.944], [5.417, 2.774, 18.902], [5.413, 7.004, 23.386], [3.028, 3.11, 15.249], [4.479, 7.074, 18.918], [3.606, 4.423, 20.207], [7.159, 0.456, 23.746], [3.666, 5.709, 23.758], [5.527, 4.472, 14.315], [4.98, 4.997, 17.554], [6.248, 7.981, 14.051], [3.663, 9.589, 22.269], [7.188, 4.334, 20.174], [9.659, 7.296, 16.543], [7.163, 5.709, 23.763], [9.576, 1.894, 17.646], [8.913, 8.475, 21.995], [0.23, 9.773, 20.12], [9.341, 0.797, 19.621], [5.413, 3.225, 21.991], [0.17, 5.71, 23.766], [1.909, 1.75, 23.377], [2.301, 4.616, 17.848], [0.024, 8.292, 18.027], [3.317, 6.455, 17.256], [2.781, 2.081, 18.784], [0.164, 9.591, 22.271], [0.158, 0.456, 23.746], [8.915, 7.008, 23.391], [7.423, 4.183, 13.605], [7.162, 4.343, 22.288], [6.907, 9.684, 20.107], [3.66, 2.898, 23.807], [0.167, 8.153, 23.805], [4.458, 0.336, 15.427], [10.431, 0.405, 15.447], [6.688, 4.852, 11.808], [3.976, 3.133, 17.27], [9.105, 6.829, 12.902], [3.825, 9.168, 13.124], [5.733, 8.688, 11.92], [4.782, 2.307, 14.088], [0.058, 4.55, 20.158], [1.85, 7.602, 17.821], [5.538, 10.395, 17.895], [10.452, 10.205, 13.487], [5.879, 2.09, 16.345], [3.027, 9.346, 15.099], [9.26, 9.99, 17.852], [7.6, 2.96, 17.552], [9.209, 4.873, 12.96], [0.619, 4.534, 15.332], [6.907, 7.889, 17.124], [8.77, 4.802, 17.853], [4.772, 6.444, 14.18]]}, "structure_after_r2SCAN": {"cell_angstrom": [10.5, 10.5, 29.0], "elements": "Si O O Si O O O O O O O O O O Si O O O O Si O Si O Si O O O Si O O Si O Si Si O O O O O Si O O Si Si Si Si Si O O O O O O Si Si O O O Si Si Si Si O O O O O O Si Si O O O O O Hf O O Hf Hf O O O Hf Hf O Hf O Hf O O Hf O O O O O O O O O O Hf Hf O Hf O Hf Hf Hf O O Hf O O O O O O O O Hf O O O O O O Hf O O Hf O Hf Hf O Hf O Hf Hf Hf O O O O O O Lu Sn O Lu Lu O O O Lu O Sn O Lu O O O O Lu", "tags": "011000001100101101111111010100100110011011101011111001101100001100000110122221121212221222111222221221211121111121112211121121211222111122212122111111111111111111111", "positions_angstrom": [[5.218, 5.362, 7.953], [2.134, 5.83, 10.875], [8.492, 3.783, 9.32], [4.324, 3.213, 6.064], [1.137, 1.319, 5.88], [6.629, 0.207, 6.082], [0.399, 10.289, 8.034], [4.559, 6.758, 7.394], [3.442, 1.334, 12.557], [2.145, 4.206, 12.962], [2.836, 3.386, 5.422], [2.194, 7.564, 6.61], [0.983, 8.114, 9.735], [7.838, 1.337, 8.2], [1.531, 2.193, 9.184], [7.972, 6.521, 9.155], [4.456, 1.588, 6.193], [8.977, 9.016, 9.648], [4.92, 6.53, 12.071], [5.892, 0.32, 16.049], [5.291, 5.505, 9.535], [3.83, 10.3, 9.147], [6.705, 10.347, 12.19], [7.755, 1.024, 12.169], [0.028, 6.51, 5.462], [7.756, 7.642, 11.528], [10.154, 7.907, 7.615], [0.822, 6.765, 10.641], [5.563, 3.87, 5.188], [4.366, 4.037, 7.487], [2.542, 4.309, 11.392], [4.326, 9.26, 6.242], [7.028, 4.199, 5.89], [9.012, 5.29, 9.016], [0.264, 7.428, 12.045], [3.38, 8.829, 8.606], [7.637, 2.713, 6.098], [4.005, 10.01, 10.777], [9.142, 0.732, 12.91], [1.472, 2.885, 6.159], [4.171, 4.119, 11.391], [6.262, 8.502, 9.754], [2.939, 10.442, 11.998], [0.607, 7.782, 6.292], [2.289, 4.233, 14.585], [0.201, 0.11, 6.413], [7.721, 7.941, 9.892], [6.902, 2.227, 12.938], [1.89, 3.196, 10.42], [7.278, 10.202, 15.561], [1.41, 10.345, 11.599], [1.792, 2.91, 7.75], [9.182, 0.542, 6.101], [5.329, 5.257, 11.123], [8.747, 2.16, 9.344], [9.522, 5.233, 7.511], [8.134, 1.622, 10.711], [2.652, 0.957, 9.149], [10.381, 8.952, 8.847], [7.81, 1.194, 6.598], [5.103, 0.162, 6.634], [3.623, 8.076, 7.181], [10.191, 5.725, 10.078], [10.393, 1.957, 9.292], [5.194, 0.178, 8.242], [0.514, 9.245, 5.578], [6.644, 5.122, 7.185], [0.252, 3.848, 5.686], [9.777, 5.136, 5.924], [11.026, 0.182, 16.432], [3.195, 5.523, 15.071], [8.309, 4.967, 5.202], [7.656, 6.082, 14.465], [5.742, 8.121, 21.558], [5.744, 5.402, 21.373], [2.246, 6.656, 22.955], [2.245, 5.403, 21.373], [8.405, 3.396, 15.031], [9.06, 5.178, 19.262], [5.74, 1.401, 22.947], [4.154, 9.632, 19.676], [3.99, 0.108, 23.311], [9.686, 7.001, 19.135], [7.491, 9.239, 21.844], [0.493, 3.994, 21.861], [2.24, 2.876, 21.565], [6.113, 7.966, 18.712], [7.489, 2.548, 23.381], [9.239, 1.401, 22.949], [9.242, 2.879, 21.568], [0.809, 1.507, 19.367], [9.519, 5.088, 15.507], [2.013, 10.22, 17.094], [7.491, 7.803, 23.377], [2.236, 0.152, 21.36], [9.246, 5.407, 21.379], [9.239, 0.154, 21.36], [2.244, 8.123, 21.557], [8.0, 1.219, 18.709], [0.49, 2.548, 23.382], [5.74, 0.15, 21.359], [7.151, 6.343, 19.134], [3.992, 3.991, 21.854], [2.084, 3.34, 19.203], [9.172, 8.385, 13.951], [5.735, 4.785, 19.139], [3.994, 7.804, 23.376], [2.424, -0.007, 19.181], [6.072, 0.761, 19.303], [7.537, 8.198, 15.179], [3.819, 7.856, 15.87], [5.828, 2.617, 18.548], [5.743, 6.655, 22.956], [3.171, 2.927, 15.067], [4.554, 6.692, 18.767], [3.919, 4.053, 19.803], [7.489, 0.106, 23.316], [3.996, 5.36, 23.328], [5.608, 4.276, 14.032], [5.149, 4.821, 17.15], [6.037, 8.191, 13.975], [3.993, 9.239, 21.84], [7.521, 3.989, 19.821], [9.633, 6.966, 16.214], [7.493, 5.36, 23.334], [10.286, 1.556, 16.772], [9.243, 8.126, 21.566], [0.618, 9.38, 19.578], [9.726, 0.382, 19.201], [5.743, 2.875, 21.562], [0.5, 5.36, 23.337], [2.239, 1.401, 22.948], [2.544, 4.281, 17.566], [0.087, 7.81, 17.725], [3.414, 6.164, 17.122], [3.247, 1.709, 18.594], [0.494, 9.241, 21.842], [0.488, 0.106, 23.317], [9.245, 6.658, 22.962], [7.452, 4.103, 13.359], [7.492, 3.993, 21.859], [7.254, 9.425, 19.683], [3.99, 2.549, 23.377], [0.497, 7.804, 23.375], [4.467, 0.26, 15.212], [11.487, -0.295, 14.917], [6.81, 4.805, 11.554], [4.276, 2.896, 16.993], [8.993, 6.799, 12.76], [3.249, 9.242, 13.147], [5.606, 8.689, 11.786], [4.828, 2.214, 13.749], [0.34, 4.18, 19.719], [1.874, 7.13, 17.79], [5.584, 10.36, 17.588], [10.483, 9.791, 12.981], [6.054, 1.955, 15.928], [2.978, 9.418, 15.151], [9.953, 9.724, 17.268], [8.16, 2.422, 16.827], [9.385, 4.951, 13.097], [0.832, 4.441, 15.243], [6.698, 7.799, 16.908], [8.983, 4.356, 17.379], [5.059, 6.333, 14.222]]}, "run_times": ["melt and quench of 2 cells with the learned potential PET-MAD, 64 runs (165 atoms): 3,863 to 7,156 s each on 4 vCPUs (AMD EPYC).", "r²SCAN relaxation, 128 runs (165 atoms): 141 to 1,082 s each on 16 vCPUs (AMD EPYC, Intel Xeon).", "HSE06 single point, 4 runs (165 atoms): 471 to 678 s each on 16 vCPUs (AMD EPYC)."]}